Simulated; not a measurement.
{"formula": "Mg5HfIn6", "space_group": "Immm", "property": "orbital make-up of the electronic states", "method": {"name": "r²SCAN, with Löwdin's projections of the states", "program": "our DFT code", "known_error": "In our tests on 61 crystals, our DFT code and VASP agreed within 0.05 eV on a centre and 1 point on a share nine times in ten, but another choice of orbitals often changes a share by 10 to 60% of itself, and typically moves a centre by 0.1 eV, or by 0.3 for an early metal's d and 0.7 for a metal's p."}, "notes": ["Our DFT code projects the states on free atoms' orbitals, made orthogonal by Löwdin's method, and our own script averages over energy, so counts and shares are approximate.", "A shell's centre is the mean energy of the middle 80% of its filled states, over all its element's atoms, and its marks are the means around their 10% and 90% points. Its count includes its share of the bonds, so a formally empty shell has one too.", "Energies are from the Fermi level, and states are counted down to −17 eV. A shell may have gaps between its marks, so its centre is a mean and needn't be a level. Weight in a distant band can pull a mark far out, and the centre too.", "Densities of states are of both spins, and are converged to about 5%, except beside narrow peaks and in dips. Those at the Fermi level are averaged over about 0.1 eV, so beside a steep edge they take in its tail.", "The rest of the states lies in shells that aren't named, such as most elements' outer s, or in no orbital, as between the atoms. Most metals' empty p shells aren't projected on, so their neighbours' counts and shares take in part of that weight.", "These states are calculated without spin–orbit coupling, which would split Hf 5d and In 5p."], "values": {"filled_shells": {"Hf 5d": {"electrons_per_atom": 3.4, "centre_eV": -1.87, "lower_mark_eV": -5.3, "upper_mark_eV": -0.3}, "In 5s": {"electrons_per_atom": 1.3, "centre_eV": -5.7, "lower_mark_eV": -8.6, "upper_mark_eV": -1.7}, "In 5p": {"electrons_per_atom": 2.7, "centre_eV": -3.07, "lower_mark_eV": -6.9, "upper_mark_eV": -0.7}}, "states_at_the_fermi_level_per_eV_per_atom": 0.4, "mean_states_per_eV_per_atom_in_ranges_from_the_fermi_level": {"−1.5 to 0 eV": 0.42, "−0.3 to 0 eV": 0.39, "0 to 0.3 eV": 0.4, "0 to 1.5 eV": 0.43}, "shares_at_the_fermi_level_percent": {"In 5p": 43, "Hf 5d": 25, "In 5s": 11, "the rest": 22}, "states_at_the_fermi_level_per_eV_per_atom_of_its_element": {"Hf 5d": 1.22, "In 5s": 0.085, "In 5p": 0.34}}, "structure": {"cell": {"a": 4.471, "b": 8.799, "c": 13.495}, "sites": [["Mg", "2a", 0, 0, 0], ["Mg", "4i", 0, 0, 0.3309], ["Mg", "4j", 0.5, 0, 0.1634], ["Hf", "2d", 0.5, 0, 0.5], ["In", "4h", 0, 0.2435, 0.5], ["In", "8l", 0, 0.2549, 0.1664]], "relaxed_in": "r²SCAN", "starting_structure": "a calculated one from the Alexandria database"}, "ground_state": {"method": "r²SCAN", "program": "our DFT code", "energy_above_hull_meV_per_atom": 27, "magnetic_order": "none"}, "notes_on_the_results": {"notes": ["Within 1.5 eV of the Fermi level the density of states, per eV and atom and averaged over about 0.1 eV, is highest (0.55) at +1.35 eV. Within 1.5 eV of the Fermi level it is lowest (0.36) at +0.75 eV."]}, "run_times": {"this_property": ["Our DFT code, r²SCAN single point with density of states (12 atoms, 9×9×9 k-mesh, 17×17×17 k-mesh for the density of states): 1.8 min on 16 vCPUs (AMD EPYC)."]}}